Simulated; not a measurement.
{"formula": "Cr5MnCo6", "space_group": "Cmmm", "property": "plasma frequency and Fermi velocity", "method": {"name": "r²SCAN", "program": "The DFT code and BoltzTraP2 26.3.1", "known_error": "In our tests on 28 metals, its plasma frequencies missed the measured ones by 13% in the median and were mostly too high, most of all in the magnets Fe and FeSn, at 1.7 and 2.6 times the measured."}, "notes": ["BoltzTraP2 interpolated the bands from 4632 irreducible k-points. The sums over the Fermi surface are at 300 K, without spin–orbit coupling. The plasma frequency is Drude's, unscreened. All electrons are taken to have one mean free path λ, which isn't calculated. Correlations that make electrons heavier are left out.", "These are the figures of the magnetic order that is given, and can change much with that order.", "The remaining notes are on the crystal's structure and ground state.", "r²SCAN puts the magnetic metals Cr, Fe and Co too low in energy beside many of their compounds, so one that has been made can seem unstable, most of all where that element is among its competing phases.", "r²SCAN can give a metal moments that are too large, or that the real one lacks, and can choose the wrong order."], "caution": "The crystal's structure or ground state is in some doubt; see the notes after the results.", "values": {"plasma_frequency_eV": 3.5, "rms_fermi_velocity_1e5_m_per_s": 2.99, "resistivity_times_mean_free_path_1e-16_ohm_m2": 13.5, "lowest_plasma_frequency_eV": 3.41, "highest_plasma_frequency_eV": 3.58, "resistivity_times_mean_free_path_along_best_axis_1e-16_ohm_m2": 12.6, "resistivity_times_mean_free_path_along_worst_axis_1e-16_ohm_m2": 14.7, "spin_polarisation_of_current_percent": 55}, "structure": {"cell": {"a": 4.008, "b": 12.026, "c": 5.681}, "sites": [["Cr", "2a", 0, 0, 0], ["Cr", "4i", 0, 0.3327, 0], ["Cr", "4j", 0, 0.3317, 0.5], ["Mn", "2d", 0, 0, 0.5], ["Co", "4l", 0, 0.5, 0.248], ["Co", "8n", 0, 0.1666, 0.2476]], "relaxed_in": "r²SCAN", "starting_structure": "a calculated one from the Alexandria database"}, "ground_state": {"method": "r²SCAN", "program": "dft", "energy_above_hull_meV_per_atom": 168, "magnetic_order": "ferromagnetic"}, "notes_on_the_results": {"notes": ["The plasma frequency is 3.58 eV along a, 3.51 along c and 3.41 along b, with a root mean square of 3.50.", "The resistivity times λ is 12.6 × 10⁻¹⁶ Ω m² along a, 13.3 along c and 14.7 along b, with a harmonic mean of 13.5.", "The mean plasma frequency is 3.09 eV for the majority spin and 1.66 eV for the minority spin, which add in squares. In these sums the two spins have 0.55 and 0.05 states per eV and atom, with root-mean-square velocities of 2.76 and 4.73 × 10⁵ m/s. With one relaxation time, the current's spin polarisation is 55%, in favour of the majority spin.", "The remaining notes are on the crystal's structure and ground state.", "The crystal's relaxation moved far from the starting structure.", "The crystal's relaxation began in space group P2/m with 12 atoms in the primitive cell, and ended within 0.03 Å of the higher symmetry of space group Cmmm."]}, "run_times": {"this_property": ["r²SCAN single point with band energies, 27 runs (12 atoms, 648 k-points, spin-polarised): from 28 s (bands at 102 k-points) to 66 s (bands at 331 k-points) on 16 vCPUs, summing to 20 min.", "BoltzTraP2, band interpolation and Boltzmann transport, 4 runs (12 atoms): from 6 s (18 bands, 102 irreducible k-points) to 19 s (18 bands, 1,672 irreducible k-points) on 4 vCPUs (AMD EPYC), summing to 42 s.", "BoltzTraP2, band interpolation and Boltzmann transport (12 atoms, 19 bands, 4,632 irreducible k-points): 79 s on 32 vCPUs (Intel Xeon).", "Together these used 6.2 vCPU-hours."]}}